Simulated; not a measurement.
{"formula": "Ta3Ga", "space_group": "I-4", "property": "orbital make-up of the electronic states", "method": {"name": "r²SCAN, with Löwdin's projections of the states", "program": "our DFT code", "known_error": "In our tests on 61 crystals, our DFT code and VASP agreed within 0.05 eV on a centre and 1 point on a share nine times in ten, but another choice of orbitals often changes a share by 10 to 60% of itself, and typically moves a centre by 0.1 eV, or by 0.3 for an early metal's d and 0.7 for a metal's p."}, "notes": ["Our DFT code projects the states on free atoms' orbitals, made orthogonal by Löwdin's method, and our own script averages over energy, so counts and shares are approximate.", "A shell's centre is the mean energy of the middle 80% of its filled states, over all its element's atoms, and its marks are the means around their 10% and 90% points. Its count includes its share of the bonds, so a formally empty shell has one too.", "Energies are from the Fermi level, and states are counted down to −17 eV. A shell may have gaps between its marks, so its centre is a mean and needn't be a level. Weight in a distant band can pull a mark far out, and the centre too.", "Densities of states are of both spins, and are converged to about 5%, except beside narrow peaks and in dips. Those at the Fermi level are averaged over about 0.1 eV, so beside a steep edge they take in its tail.", "The rest of the states lies in shells that aren't named, such as most elements' outer s, or in no orbital, as between the atoms. Most metals' empty p shells aren't projected on, so their neighbours' counts and shares take in part of that weight.", "These states are calculated without spin–orbit coupling, which would split Ta 5d."], "values": {"filled_shells": {"Ta 5d": {"electrons_per_atom": 4.0, "centre_eV": -2.06, "lower_mark_eV": -4.8, "upper_mark_eV": -0.6}, "Ga 4s": {"electrons_per_atom": 1.1, "centre_eV": -7.4, "lower_mark_eV": -8.9, "upper_mark_eV": -3.2}, "Ga 4p": {"electrons_per_atom": 2.6, "centre_eV": -3.03, "lower_mark_eV": -5.7, "upper_mark_eV": -1.0}}, "states_at_the_fermi_level_per_eV_per_atom": 0.71, "mean_states_per_eV_per_atom_in_ranges_from_the_fermi_level": {"−1.5 to 0 eV": 0.87, "−0.3 to 0 eV": 0.58, "0 to 0.3 eV": 0.72, "0 to 1.5 eV": 0.6}, "shares_at_the_fermi_level_percent": {"Ta 5d": 86, "Ga 4p": 5, "Ga 4s": 1, "the rest": 8}, "states_at_the_fermi_level_per_eV_per_atom_of_its_element": {"Ta 5d": 0.82, "Ga 4s": 0.025, "Ga 4p": 0.15}}, "structure": {"cell": {"a": 10.358, "c": 5.184}, "sites": [["Ta", "8g", 0.0169, 0.1445, 0.2318], ["Ta", "8g", 0.0826, 0.602, 0.0269], ["Ta", "8g", 0.19, 0.7134, 0.4907], ["Ga", "8g", 0.028, 0.2091, 0.727]], "relaxed_in": "r²SCAN", "starting_structure": "a calculated one from the Alexandria database"}, "ground_state": {"method": "r²SCAN", "program": "our DFT code", "energy_above_hull_meV_per_atom": 54, "magnetic_order": "none"}, "notes_on_the_results": {"notes": ["Within 1.5 eV of the Fermi level the density of states, per eV and atom and averaged over about 0.1 eV, is highest (1.35) at −1.35 eV. It stays above half of that from −2.68 to −0.48 eV, which reaches beyond those 1.5 eV. Within 1.5 eV of the Fermi level it is lowest (0.28) at +0.60 eV."]}, "run_times": {"this_property": ["Our DFT code, r²SCAN single point with density of states (16 atoms, 8×8×8 k-mesh, 14×14×14 k-mesh for the density of states): 5.1 min on 16 vCPUs (Intel Xeon)."]}}